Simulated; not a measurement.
{"material": "amorphous Si₅₂Al₄₈ oxynitride with 15% N", "family": "silicate, aluminate and oxynitride glasses", "design": {"Al": 48, "Mg": 0, "Sr": 0, "La": 0, "Y": 0, "Sc": 0, "Ta": 0, "Ti": 0, "nitrogen": 15}, "nominal_atomic_percent": {"Si": 19.72, "Al": 18.2, "O": 52.77, "N": 9.31}, "method": "A learned potential (a NEP fitted to r²SCAN) cooled 16 melts of about 400 atoms from 3765 K at 7 K/ps in LAMMPS. Anions were kept from pairing in the melts, and any percentage of N in the name is of the anions. The densities and neighbours are the potential's, at 300 K, over the 16 that stayed amorphous. The mean coordination counts the anions around a cation, which lie within 2.4 Å of Al and 2.1 Å of Si, or 0.1 Å more for nitrogen. The neighbours are counted in the same way. The rest are means over small cells, which the potential quenched faster. r²SCAN in the DFT code relaxed the atoms without spin, in a cell whose volume the potential had set, and HSE06 was run on the result. A gap lies between a cell's highest filled and lowest empty levels at Γ, so tail and defect states count. The formation energy is from the elements' crystals and O₂ and N₂ molecules, with no correction. The quench is many orders of magnitude faster than any real melt's, and the glass has no hydrogen or pores, so a deposited film may be denser or lighter. This composition may crystallise, unmix or lose nitrogen when it is really melted.", "check_against_measurements": {"summary": "This method's density was compared with 56 measurements on bulk silicate, aluminate and oxynitride glasses, of which 23 were new after the potential's last refit. It was 4% low on average and 11% low at worst, in the only glass with Ta, and a change between two glasses was off by 3.7% (root mean square). Only one glass had Ti, and every one with nitrogen also had Mg, Sr, Sc, Y or La. The number density is the same quantity over the known mean mass, so it has the same errors. No deposited film was compared, and nor was any gap, formation energy or coordination number.", "properties": {"density": {"bar": "met", "least_change_taken_as_resolved": "8%"}, "number density": {"bar": "met", "least_change_taken_as_resolved": "8%"}}}, "density_g_per_cm3": {"mean": 2.651, "standard_error": 0.01}, "atoms_per_nm3": {"mean": 79.052, "standard_error": 0.296}, "mean_coordination": {"mean": 4.145, "standard_error": 0.008}, "formation_energy_ev_per_atom": {"mean": -2.664, "standard_error": 0.013}, "r2scan_gap_ev": {"mean": 3.753, "standard_error": 0.146}, "hse06_gap_ev": {"mean": 4.711, "standard_error": 0.143}, "each_glass_density_g_per_cm3": [2.663, 2.735, 2.623, 2.63, 2.724, 2.589, 2.595, 2.682, 2.662, 2.656, 2.644, 2.612, 2.639, 2.646, 2.664, 2.652], "neighbours": {"Al": {"O": {"number": 3.676, "distance_angstrom": 1.825}, "N": {"number": 0.622, "distance_angstrom": 1.885}}, "Si": {"O": {"number": 3.09, "distance_angstrom": 1.64}, "N": {"number": 0.914, "distance_angstrom": 1.721}}}, "small_cells": {"asked": 6, "relaxed": 6, "with_hse06": 6, "whose_relaxation_ended_early": 0, "with_crystalline_order": 0}, "run_times": ["a learned potential's quench at 7 K/ps in LAMMPS, 4 melts to a run, 4 runs (398 to 401 atoms): 3,436 to 3,701 s each on 4 vCPUs (AMD EPYC).", "a learned potential's quench of 6 small cells in LAMMPS (79 atoms): 230 s on 4 vCPUs (AMD EPYC).", "r²SCAN relaxation, 6 runs (79 to 82 atoms): 16 to 38 s each on 16 vCPUs (AMD EPYC, Intel Xeon).", "r²SCAN single point, 6 runs (79 to 82 atoms): 6 to 19 s each on 16 vCPUs (AMD EPYC, Intel Xeon).", "HSE06 single point, 6 runs (79 to 82 atoms): 13 to 27 s each on 16 vCPUs (AMD EPYC, Intel Xeon)."]}